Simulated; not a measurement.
{"material": "amorphous SiO₂/largely crystalline HfO₂ with an oxide layer of 75% Mo and 25% La", "family": "dipole layers between amorphous silica and largely crystalline hafnia", "design": {"dopant": "Mo", "codopant": "La", "share": 25}, "added_cations_1e14_per_cm2": {"La": 1.81, "Mo": 5.44}, "method": "Learned potentials made this structure. NEP89 quenched the two films, and PET-MAD relaxed them, and then, with every mass set to 25 u, melted the middle of the stack at 5000 K, held it at 3200 K for 4.5 ps, cooled it to 1400 K in 9 ps and then to 100 K, and relaxed it. r²SCAN at 500 eV (PAW, Γ point, dipole correction) then relaxed it for up to 12 steps, towards 0.12 eV/Å. Atoms tagged 0 stayed where the potentials put them, and those tagged 2 moved as one body. The undoped stacks' and crystalline oxides' values were calculated beforehand in the DFT code, with the same PAW files. A threshold shift is the vacuum step of a blank, which is the same stack with a layer of HfO₂, less this stack's.", "check_against_measurements": "This method missed its check: for six elements, differences between mean shifts were 0.32 V off, where 0.25 was allowed and predicting no change gives 0.44. That supports a large change's direction, and not its size. The other quantities are unchecked. No measured shift was compared for Mo.", "limits": "There is no silicon channel, gate metal or fixed charge, and the layer was put at the interface by hand. The potentials have no explicit long-range electrostatics. PET-MAD's energies favour large dipoles more than r²SCAN's do, so it probably exaggerates differences between layers. The slab's free faces can set its gap. The melt's height is fixed by an assumed volume for each oxide, which the added thickness mostly repeats.", "note": "This is one small glass. Its step scatters from glass to glass by 0.6 to 1.2 V, depending on the layer, so only the mean of many is a prediction. A state's shares are as the DFT code divides it among the atoms, and another division would give other shares.", "zero_of_the_shifts": "The blank only adds HfO₂ to HfO₂, which should shift nothing, yet its vacuum step lies 0.26 ± 0.05 V from that of the stack with no layer, for an unknown cause. So the zero of these shifts is unsure by about that much, and those from the blank were mostly more negative than the measured ones.", "threshold_shift_of_all_cells_V": {"mean": -0.326, "standard_error": 0.084, "cells": 125, "mean_from_the_stack_with_no_layer": -0.053}, "r2SCAN": {"vacuum_step_hafnia_less_silica_eV": -2.481, "slab_gap_eV": 2.08, "highest_filled_state_shares": {"O": 0.94, "Si": 0.03, "Hf": 0.0, "Mo": 0.0, "La": 0.02}, "lowest_empty_state_shares": {"O": 0.39, "Si": 0.0, "Hf": 0.06, "Mo": 0.55, "La": 0.0}, "threshold_shift_V": 1.02, "largest_force_left_eV_per_angstrom": 0.114, "dopants": {"La": {"effective_coordination_number": 5.59, "oxygen_bond_angstrom": 2.427, "share_of_its_oxygens_on_Si": 0.17, "share_of_its_oxygens_on_Hf": 0.25}, "Mo": {"effective_coordination_number": 3.85, "oxygen_bond_angstrom": 1.762, "share_of_its_oxygens_on_Si": 0.12, "share_of_its_oxygens_on_Hf": 0.42}}, "Si_O_Si_bridges": 45, "oxygens_on_one_Si": 6, "O_O_bonds": 0}, "structure_from_the_learned_potentials": {"cell_angstrom": [10.5, 10.5, 31.0], "elements": "O Si O O O O O O O O O O O Si Si Si O O Si Si O O O O Si Si O Si Si O Si O Si O O O O Si O Si Si O O O Si O O O O O Si O O O O O O O Si O Si O Si O O Si Si Si Si O O O Hf O O Hf Hf O O O O O O O O O O O O Hf O O O Hf O Hf O O O O O O Hf O Hf O O Hf Hf Hf O O Hf O O O Hf Hf O O O O Hf O Hf Hf O Hf O Hf O Hf O O Hf Hf O O O Hf O O O Hf O Mo O Mo O Mo Mo O O La O O O O O O O La O O O Mo O O Mo O O O O", "tags": "01100111000100001100110111110001100100111000001010010110000111100011001111121122222111212221111211212221112211212222112211212122112221122211121211111111111111111111111111111", "positions_angstrom": [[9.02, 7.674, 6.327], [8.145, 7.911, 12.347], [3.106, 7.013, 11.083], [6.569, 7.898, 8.937], [5.704, 0.952, 7.978], [4.98, 8.738, 11.496], [7.434, 6.43, 12.154], [2.495, 1.864, 9.85], [7.184, 9.766, 6.389], [5.627, 4.313, 5.761], [6.888, 3.154, 7.645], [1.237, 3.477, 11.697], [9.786, 10.264, 6.286], [10.114, 6.482, 6.665], [3.222, 9.884, 6.607], [6.782, 3.162, 6.017], [7.119, 9.173, 12.705], [4.997, 6.28, 12.922], [4.653, 4.762, 7.026], [9.652, 3.538, 6.301], [5.457, 6.174, 10.515], [1.878, 9.818, 10.378], [3.261, 10.345, 8.159], [5.804, 2.652, 10.01], [6.369, 5.376, 12.781], [2.165, 6.169, 10.071], [6.279, 1.414, 14.818], [8.695, 4.342, 14.273], [9.175, 4.836, 8.923], [6.327, 1.685, 5.527], [5.993, 0.391, 6.454], [6.9, 10.099, 10.25], [6.121, 9.95, 11.675], [0.166, 2.249, 6.16], [3.303, 5.57, 6.602], [0.796, 5.993, 10.993], [5.41, 5.811, 7.992], [2.508, 6.942, 7.019], [5.761, 1.025, 12.036], [5.406, 2.569, 11.569], [7.722, 8.86, 9.602], [2.224, 7.022, 8.611], [3.272, 8.268, 6.526], [9.987, 6.098, 8.257], [8.67, 9.215, 6.817], [1.891, 0.118, 5.986], [8.596, 8.188, 10.788], [4.352, 3.371, 7.863], [2.369, 2.905, 16.743], [10.084, 5.055, 5.854], [0.534, 0.724, 6.689], [9.59, 4.243, 10.368], [1.067, 7.062, 6.307], [0.689, 0.338, 13.017], [6.21, 3.84, 12.226], [8.748, 9.251, 8.439], [8.274, 3.358, 5.445], [9.363, 3.619, 7.884], [5.638, 2.512, 8.452], [3.842, 2.973, 11.725], [7.901, 1.419, 15.297], [0.45, 0.728, 16.367], [0.078, 4.624, 11.588], [4.597, 10.316, 5.887], [0.81, 0.624, 8.318], [6.348, 6.304, 9.192], [2.556, 3.216, 10.76], [4.634, 7.142, 11.546], [2.168, 0.381, 9.208], [7.698, 5.417, 9.187], [8.618, 0.1, 14.855], [2.683, 4.612, 9.87], [5.775, 9.702, 21.188], [1.229, 1.526, 19.09], [7.507, 8.821, 21.95], [2.114, 0.897, 25.122], [2.348, 1.018, 20.875], [7.294, 6.004, 21.536], [3.863, 7.296, 25.554], [3.863, 10.103, 25.494], [7.362, 10.104, 25.502], [7.365, 2.046, 25.552], [3.864, 4.853, 25.5], [7.001, 3.292, 21.872], [5.154, 9.58, 16.448], [4.084, 8.474, 21.93], [9.104, 4.9, 23.546], [8.554, 2.768, 14.606], [9.112, 7.621, 23.738], [9.113, 0.899, 25.124], [5.612, 10.148, 23.541], [9.351, 4.792, 20.574], [9.579, 10.048, 19.37], [5.306, 6.517, 21.422], [0.114, 8.794, 21.856], [2.114, 6.148, 25.126], [3.549, 2.295, 19.872], [5.384, 4.983, 20.146], [9.102, 10.148, 23.54], [10.21, 3.218, 17.72], [7.361, 4.855, 25.508], [5.612, 4.899, 23.545], [5.615, 0.898, 25.126], [7.154, 5.01, 14.19], [9.214, 10.348, 21.46], [5.922, 4.233, 16.539], [3.863, 2.044, 25.552], [0.364, 3.484, 24.026], [7.408, 4.304, 20.203], [2.038, 8.039, 21.129], [2.111, 4.895, 23.544], [6.066, 2.773, 19.363], [3.865, 8.733, 24.023], [2.114, 2.369, 23.735], [5.614, 7.62, 23.741], [2.111, 10.144, 23.539], [5.17, 2.516, 21.225], [9.258, 6.46, 21.724], [0.361, 10.103, 25.492], [0.364, 7.296, 25.552], [3.277, 6.377, 20.901], [2.452, 9.769, 20.239], [0.364, 8.732, 24.022], [0.606, 3.522, 21.94], [7.364, 3.489, 24.029], [10.44, 3.054, 20.081], [7.365, 7.297, 25.555], [3.864, 3.484, 24.026], [0.778, 6.37, 21.676], [5.695, 8.465, 18.038], [0.365, 2.044, 25.551], [9.112, 6.15, 25.129], [5.616, 2.371, 23.74], [7.336, 0.615, 20.912], [7.194, 1.265, 18.808], [5.615, 6.149, 25.13], [9.114, 2.372, 23.738], [0.362, 4.854, 25.497], [0.185, 1.165, 21.29], [2.082, 4.822, 21.415], [4.384, 0.733, 21.597], [2.114, 7.618, 23.737], [5.795, 7.877, 20.053], [7.363, 8.738, 24.026], [9.714, 4.633, 13.021], [9.357, 8.453, 18.556], [2.149, 5.739, 17.169], [2.163, 7.405, 17.608], [7.738, 5.209, 18.257], [7.222, 5.37, 16.59], [1.967, 9.882, 12.283], [2.044, 8.431, 16.231], [9.274, 7.836, 13.441], [3.877, 3.907, 18.263], [10.223, 7.924, 17.127], [8.557, 2.535, 19.616], [4.852, 1.777, 17.302], [3.757, 3.678, 21.988], [1.619, 4.182, 19.61], [3.444, 0.078, 12.73], [6.416, 6.951, 16.643], [10.43, 9.265, 14.754], [7.759, 1.487, 16.941], [3.382, 0.922, 15.149], [9.083, 7.302, 19.849], [4.89, 0.787, 15.869], [1.748, 8.409, 13.19], [3.886, 7.579, 18.133], [0.956, 2.059, 17.352], [8.918, 5.105, 15.736], [5.79, 10.219, 19.117], [1.238, 7.742, 19.209], [7.757, 8.771, 17.89]]}, "structure_after_r2SCAN": {"cell_angstrom": [10.5, 10.5, 31.0], "elements": "O Si O O O O O O O O O O O Si Si Si O O Si Si O O O O Si Si O Si Si O Si O Si O O O O Si O Si Si O O O Si O O O O O Si O O O O O O O Si O Si O Si O O Si Si Si Si O O O Hf O O Hf Hf O O O O O O O O O O O O Hf O O O Hf O Hf O O O O O O Hf O Hf O O Hf Hf Hf O O Hf O O O Hf Hf O O O O Hf O Hf Hf O Hf O Hf O Hf O O Hf Hf O O O Hf O O O Hf O Mo O Mo O Mo Mo O O La O O O O O O O La O O O Mo O O Mo O O O O", "tags": "01100111000100001100110111110001100100111000001010010110000111100011001111121122222111212221111211212221112211212222112211212122112221122211121211111111111111111111111111111", "positions_angstrom": [[9.02, 7.674, 6.327], [8.265, 8.001, 12.373], [3.212, 7.017, 11.093], [6.569, 7.898, 8.937], [5.704, 0.952, 7.978], [5.024, 8.775, 11.66], [7.551, 6.516, 12.267], [2.544, 1.856, 9.856], [7.184, 9.766, 6.389], [5.627, 4.313, 5.761], [6.888, 3.154, 7.645], [1.314, 3.5, 11.648], [9.786, 10.264, 6.286], [10.114, 6.482, 6.665], [3.222, 9.884, 6.607], [6.782, 3.162, 6.017], [7.24, 9.259, 12.749], [5.12, 6.279, 12.988], [4.653, 4.762, 7.026], [9.652, 3.538, 6.301], [5.559, 6.214, 10.581], [1.9, 9.8, 10.37], [3.261, 10.345, 8.159], [5.855, 2.645, 10.009], [6.514, 5.399, 12.828], [2.264, 6.192, 10.059], [6.816, 1.693, 14.893], [8.954, 4.509, 14.254], [9.175, 4.836, 8.923], [6.327, 1.685, 5.527], [5.993, 0.391, 6.454], [6.889, 10.09, 10.269], [6.192, 9.991, 11.733], [0.166, 2.249, 6.16], [3.303, 5.57, 6.602], [0.892, 6.037, 10.956], [5.41, 5.811, 7.992], [2.508, 6.942, 7.019], [5.847, 1.074, 12.092], [5.489, 2.613, 11.576], [7.72, 8.864, 9.602], [2.224, 7.022, 8.611], [3.272, 8.268, 6.526], [9.987, 6.098, 8.257], [8.67, 9.215, 6.817], [1.891, 0.118, 5.986], [8.621, 8.217, 10.786], [4.352, 3.371, 7.863], [2.893, 3.236, 16.639], [10.084, 5.055, 5.854], [0.534, 0.724, 6.689], [9.644, 4.283, 10.364], [1.067, 7.062, 6.307], [0.651, 0.302, 12.92], [6.312, 3.882, 12.226], [8.748, 9.251, 8.439], [8.274, 3.358, 5.445], [9.363, 3.619, 7.884], [5.638, 2.512, 8.452], [3.932, 3.053, 11.698], [8.416, 1.639, 15.402], [0.987, 1.004, 16.404], [0.188, 4.674, 11.528], [4.597, 10.316, 5.887], [0.81, 0.624, 8.318], [6.348, 6.304, 9.192], [2.642, 3.236, 10.728], [4.722, 7.157, 11.627], [2.168, 0.381, 9.208], [7.698, 5.417, 9.187], [9.053, 0.261, 15.023], [2.771, 4.633, 9.844], [6.522, 10.121, 21.279], [1.992, 1.943, 19.09], [8.269, 9.24, 22.036], [2.889, 1.355, 25.198], [3.119, 1.426, 20.89], [8.054, 6.406, 21.569], [4.638, 7.754, 25.63], [4.638, 10.561, 25.57], [8.137, 10.563, 25.578], [8.14, 2.504, 25.629], [4.639, 5.312, 25.576], [7.761, 3.73, 21.944], [5.734, 9.945, 16.615], [4.832, 8.922, 22.023], [9.879, 5.358, 23.622], [9.083, 2.974, 14.732], [9.888, 8.079, 23.814], [9.888, 1.357, 25.2], [6.387, 10.606, 23.617], [10.116, 5.2, 20.628], [10.226, 10.501, 19.406], [6.064, 6.878, 21.488], [0.938, 9.287, 21.944], [2.889, 6.606, 25.203], [4.266, 2.776, 19.954], [6.124, 5.326, 20.244], [9.878, 10.607, 23.616], [10.831, 3.537, 17.748], [8.137, 5.314, 25.584], [6.388, 5.358, 23.621], [6.39, 1.356, 25.202], [7.362, 4.972, 14.197], [9.996, 10.768, 21.528], [6.457, 4.682, 16.793], [4.638, 2.502, 25.628], [1.14, 3.942, 24.102], [8.17, 4.691, 20.244], [2.806, 8.478, 21.188], [2.886, 5.354, 23.62], [6.848, 3.116, 19.415], [4.641, 9.192, 24.099], [2.89, 2.827, 23.811], [6.389, 8.079, 23.817], [2.886, 10.602, 23.615], [5.91, 2.996, 21.251], [10.012, 6.811, 21.818], [1.136, 10.561, 25.568], [1.14, 7.754, 25.628], [4.028, 6.812, 20.968], [3.273, 10.178, 20.256], [1.139, 9.191, 24.098], [1.366, 3.954, 22.006], [8.139, 3.947, 24.105], [11.216, 3.464, 20.133], [8.14, 7.755, 25.631], [4.64, 3.943, 24.102], [1.534, 6.81, 21.767], [6.381, 8.861, 18.142], [1.14, 2.502, 25.627], [9.887, 6.608, 25.206], [6.391, 2.829, 23.816], [8.108, 1.026, 21.039], [8.008, 1.612, 18.955], [6.39, 6.607, 25.206], [9.889, 2.831, 23.814], [1.138, 5.312, 25.573], [0.971, 1.585, 21.323], [2.84, 5.256, 21.481], [5.143, 1.194, 21.649], [2.889, 8.076, 23.813], [6.516, 8.278, 20.156], [8.138, 9.196, 24.102], [9.894, 4.791, 12.97], [10.076, 8.845, 18.644], [2.773, 6.133, 17.191], [2.888, 7.785, 17.692], [8.468, 5.674, 18.325], [7.795, 5.767, 16.708], [2.063, 10.011, 12.248], [2.732, 8.858, 16.374], [9.455, 7.995, 13.418], [4.388, 4.28, 18.194], [10.886, 8.254, 17.212], [9.335, 2.939, 19.724], [5.262, 2.176, 17.301], [4.52, 4.157, 22.077], [2.338, 4.653, 19.664], [3.38, 0.509, 12.576], [7.081, 7.381, 16.689], [10.72, 9.29, 14.775], [8.307, 1.779, 17.036], [3.968, 1.119, 15.095], [9.863, 7.758, 19.994], [5.417, 1.107, 15.936], [2.107, 8.62, 13.325], [4.622, 7.851, 18.22], [1.546, 2.353, 17.335], [9.28, 5.45, 15.603], [6.547, 10.62, 19.222], [1.968, 8.178, 19.285], [8.451, 9.076, 18.021]]}, "run_times": ["melt and quench of 2 cells with the learned potential PET-MAD, 64 runs (173 atoms): 2,351 to 5,609 s each on 4 vCPUs (AMD EPYC, Intel Xeon).", "r²SCAN relaxation, 127 runs (173 atoms): 161 to 933 s each on 16 vCPUs (AMD EPYC, Intel Xeon).", "HSE06 single point, 4 runs (173 atoms): 524 to 1,061 s each on 16 vCPUs (AMD EPYC, Intel Xeon)."]}